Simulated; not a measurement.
{"material": "amorphous Ge₃₄Se₅₁Te₁₅", "nominal_atomic_percent": {"Ge": 34.0, "Se": 51.0, "Te": 15.0}, "how_its_cells_were_made": "A learned potential (a NEP) cooled 6 melts of about 100 atoms (starting temperature 1200 K) at 0.7 K/ps, under 0.3 GPa, and another, PET-MAD, annealed them. VASP, in r²SCAN+rVV10 without spin, then relaxed each glass's atoms and volume at 0 K. The melts were cooled under a load, which was chosen to bring six trial glasses near their measured densities. So fast a quench leaves more disorder than a real glass has, and the composition may really crystallise or unmix.", "cell": "Number 4 of 6. One cell's values scatter about the glass's.", "atoms_in_the_cell": {"Ge": 34, "Se": 51, "Te": 15}, "structure": {"method": "A learned potential's quench, last relaxed in r²SCAN+rVV10 by our DFT code.", "cubic_cell_side_angstrom": 14.602, "positions_angstrom": {"Ge": [[12.73, 11.23, 5.18], [3.52, 0.63, 10.2], [10.23, 2.5, 11.38], [6.79, 3.36, 3.41], [7.74, 0.71, 2.22], [12.38, 8.6, 11.64], [8.82, 8.83, 11.72], [4.56, 12.55, 5.02], [12.47, 1.76, 4.67], [0.8, 5.92, 0.67], [1.88, 6.62, 7.25], [4.12, 4.84, 5.32], [4.47, 13.75, 12.87], [0.93, 12.59, 14.34], [7.22, 8.0, 2.17], [4.16, 3.25, 8.03], [10.55, 5.7, 10.08], [7.5, 10.11, 8.71], [9.53, 13.81, 12.27], [3.03, 13.12, 2.06], [12.36, 11.68, 13.31], [12.98, 8.03, 6.52], [1.34, 3.27, 10.42], [4.12, 9.9, 7.1], [8.05, 0.29, 9.27], [5.37, 12.54, 8.99], [5.81, 7.64, 13.38], [9.83, 9.29, 5.83], [0.42, 9.18, 13.98], [13.42, 3.99, 2.05], [10.14, 13.46, 3.82], [13.36, 4.44, 7.55], [8.43, 10.26, 3.97], [1.19, 10.51, 5.64]], "Se": [[5.17, 7.75, 1.04], [5.87, 4.52, 6.94], [3.19, 12.96, 10.75], [7.51, 2.87, 1.21], [2.52, 3.37, 6.32], [6.96, 1.21, 4.42], [1.78, 10.84, 12.96], [2.48, 14.4, 0.05], [5.06, 1.05, 8.38], [5.1, 11.93, 1.62], [4.63, 4.23, 3.1], [14.33, 5.95, 5.9], [3.16, 10.44, 4.36], [3.49, 4.35, 10.03], [9.37, 10.48, 10.17], [8.78, 9.74, 1.67], [14.54, 12.52, 6.02], [10.12, 0.41, 2.06], [1.37, 8.15, 1.28], [11.11, 4.59, 12.08], [13.05, 10.11, 0.36], [14.39, 7.55, 12.33], [7.94, 12.59, 3.87], [1.07, 4.51, 2.59], [14.24, 4.82, 9.71], [12.76, 10.88, 11.12], [13.28, 1.89, 0.94], [1.4, 1.2, 9.29], [12.07, 1.44, 10.29], [8.28, 2.65, 10.12], [3.2, 6.99, 5.18], [7.38, 13.58, 11.35], [10.59, 8.19, 13.15], [11.64, 11.74, 3.16], [1.06, 11.76, 1.96], [14.04, 9.29, 4.48], [5.31, 10.09, 9.69], [10.06, 12.03, 13.78], [13.6, 13.69, 13.51], [4.48, 1.5, 12.14], [3.12, 14.36, 4.01], [1.62, 9.25, 7.66], [7.07, 9.66, 13.04], [3.45, 12.35, 7.31], [11.28, 10.82, 6.99], [11.14, 7.55, 4.92], [13.01, 5.71, 0.49], [8.22, 5.0, 4.42], [11.8, 3.87, 3.8], [11.87, 7.58, 9.55], [9.94, 1.26, 13.39]], "Te": [[13.89, 2.03, 6.83], [0.65, 2.75, 12.85], [3.61, 7.67, 12.15], [10.72, 4.5, 7.79], [10.76, 13.93, 9.91], [7.51, 11.99, 7.05], [6.3, 8.86, 4.41], [7.38, 5.58, 13.02], [6.38, 13.8, 0.49], [10.83, 0.15, 5.93], [14.08, 0.61, 2.96], [8.88, 5.99, 2.21], [2.31, 5.2, 13.23], [7.95, 6.59, 10.45], [8.21, 7.93, 7.47]]}}, "density": {"method": "The volume that VASP's r²SCAN+rVV10 gave after the learned potential's quench.", "known_error": "It was about 4% under the measured density in 32 chalcogenide glasses and films.", "g_per_cm3": 4.49}, "thermal_conductivity": {"method": "Calculated by the harmonic theory of Allen and Feldman, in r²SCAN+rVV10 without spin, by our plane-wave PAW DFT code. That relaxed the cell's atoms again at its volume, to 0.003 eV/Å, and found its force constants by perturbation theory, at 300 eV and Γ. They were interpolated to 4×4×4 wavevectors, with the long-ranged forces of the Born charges. A mode's diffusivity sums its couplings to the others by the heat flux, and we gave that sum's delta function a Gaussian's standard deviation of 0.38 meV, which is four spacings of the lower half of the modes. The modes have Bose–Einstein statistics, and the structure is frozen at every temperature. Anharmonicity, the long free paths of sound waves, any electrons' heat and a film's interfaces are left out.", "known_error": "It usually reads low, and it failed its check on changes. For about 35 chalcogenide glasses and films at room temperature, it gave a median of about 0.75 of the measured value, and 0.6 to 1.15 for eight in ten. Most bulk selenides read about 0.7, as did Ge₂Sb₂Te₅, the best-measured film, while one laboratory's films and two Te-rich glasses mostly read high. It followed the changes among bulk Ge–Ga–Se glasses, but among like tellurides it did worse than assuming none. Other temperatures are unchecked, and many such glasses soften or crystallise below 600 K.", "at_300_k_w_per_m_k": 0.15, "along_x_y_and_z_at_300_k_w_per_m_k": [0.153, 0.159, 0.138], "by_temperature_w_per_m_k": {"100 K": 0.134, "150 K": 0.143, "200 K": 0.147, "250 K": 0.149, "300 K": 0.15, "400 K": 0.151, "500 K": 0.152, "600 K": 0.152}}, "dielectric_response": {"method": "Perturbation theory in r²SCAN+rVV10 by our DFT code, on one shifted k-point, with the ions' part from the harmonic modes at Γ. One soft mode can dominate that part in a cell.", "known_error": "These weren't checked against measurements, and defect levels in a quenched cell's gap can inflate them. In 99 chalcogenide cells the electronic constant was a median 6% above that of a method in VASP, and the static one 9%.", "electronic_dielectric_constant": 8.01, "static_dielectric_constant": 12.8, "mean_born_charges_e": {"Ge": 2.39, "Se": -1.41, "Te": -0.61}}, "run_times": ["r²SCAN+rVV10 relaxation, perturbation theory with a field and Allen–Feldman sums in our DFT code (100 atoms): 1,096 s on 16 vCPUs (AMD EPYC)."]}